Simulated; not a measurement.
{"formula": "PtSiP", "space_group": "P2_1", "property": "Bader charges", "method": {"name": "r²SCAN, with Bader's analysis of the density", "program": "our DFT code", "known_error": "In our tests on over 100 crystals, our DFT code's and VASP's mean charges of an element differed by 0.01 e in the median, and by about 0.3 e at most, in perchlorates, where our DFT code's match a calculation with all the electrons."}, "notes": ["Sites are numbered by element in the order of the structure's list, and are given only where an element's atoms differ by 0.05 e or more.", "A Bader charge is not an oxidation state: in a salt it's usually smaller, and in an alloy it also counts how the atoms share the space.", "Our own script averages the atoms' charges, and gives any maximum of the density on a bond between two like atoms of a non-metal or metalloid to those atoms.", "The values leave out spin–orbit coupling."], "caution": "The crystal's structure or ground state is in some doubt; see the notes after the results.", "values": {"mean_charges_e": {"Pt": -0.98, "Si": 1.37, "P": -0.39}, "charges_of_unlike_sites_e": {"Si1": 1.41, "Si2": 1.33}, "mean_basin_volumes_Å3": {"Pt": 20.3, "Si": 11.0, "P": 17.2}}, "structure": {"cell": {"a": 5.906, "b": 5.948, "c": 6.013, "beta": 113.26}, "sites": [["Pt", "2a", 0.2272, 0, 0.4615], ["Pt", "2a", 0.2355, 0.5007, 0.9592], ["Si", "2a", 0.1659, 0.875, 0.0603], ["Si", "2a", 0.3397, 0.3766, 0.381], ["P", "2a", 0.1671, 0.6203, 0.56], ["P", "2a", 0.3393, 0.119, 0.8779]], "relaxed_in": "r²SCAN", "starting_structure": "a calculated one from the Alexandria database"}, "ground_state": {"method": "r²SCAN", "program": "our DFT code", "energy_above_hull_meV_per_atom": 43, "magnetic_order": "none"}, "notes_on_the_results": {"notes": ["The remaining notes are on the crystal's structure and ground state.", "Another structure of this formula, one built by analogy with a form of PtSiSb, in space group Pbca, lies 8 meV per atom below the crystal.", "In r²SCAN, a gap as narrow as this crystal's is often half the real one, or less."]}, "run_times": {"this_property": ["Our DFT code, r²SCAN single point with Bader charges (12 atoms, 192 k-points): 46 s on 4 vCPUs (Intel Xeon)."]}}